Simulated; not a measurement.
{"formula": "Ba2MgZn3Al4", "space_group": "P-4m2", "property": "plasma frequency and Fermi velocity", "method": {"name": "r²SCAN", "program": "The DFT code and BoltzTraP2 26.3.1", "known_error": "In our tests on 28 metals, its plasma frequencies missed the measured ones by 13% in the median and were mostly too high, most of all in the magnets Fe and FeSn, at 1.7 and 2.6 times the measured."}, "notes": ["BoltzTraP2 interpolated the bands from 234 irreducible k-points. The sums over the Fermi surface are at 300 K, without spin–orbit coupling. The plasma frequency is Drude's, unscreened. All electrons are taken to have one mean free path λ, which isn't calculated. Correlations that make electrons heavier are left out."], "structure": {"cell": {"a": 4.543, "c": 11.395}, "sites": [["Ba", "2g", 0, 0.5, 0.2566], ["Mg", "1a", 0, 0, 0], ["Zn", "1b", 0.5, 0.5, 0], ["Zn", "2g", 0, 0.5, 0.6254], ["Al", "1c", 0.5, 0.5, 0.5], ["Al", "1d", 0, 0, 0.5], ["Al", "2g", 0, 0.5, 0.8618]], "relaxed_in": "r²SCAN", "starting_structure": "a calculated one from the Alexandria database"}, "values": {"plasma_frequency_eV": 4.72, "rms_fermi_velocity_1e5_m_per_s": 6.86, "resistivity_times_mean_free_path_1e-16_ohm_m2": 15.6, "lowest_plasma_frequency_eV": 4.27, "highest_plasma_frequency_eV": 4.93, "resistivity_times_mean_free_path_along_best_axis_1e-16_ohm_m2": 13.9, "resistivity_times_mean_free_path_along_worst_axis_1e-16_ohm_m2": 21.0}, "ground_state": {"method": "r²SCAN", "program": "dft", "energy_above_hull_meV_per_atom": 51, "magnetic_order": "none"}, "notes_on_the_results": {"notes": ["The plasma frequency is 4.93 eV in the ab plane and 4.27 along c, with a root mean square of 4.72. On their own k-mesh, these sums have 0.43 states per eV and atom at the Fermi level.", "The resistivity times λ is 13.9 × 10⁻¹⁶ Ω m² in the ab plane and 21.0 along c, with a harmonic mean of 15.6."]}, "run_times": {"this_property": ["r²SCAN single point with band energies (10 atoms, 196 k-points, bands at 42 k-points): 19 s on 4 vCPUs (AMD EPYC).", "r²SCAN single point with band energies, 4 runs (10 atoms, 196 k-points): from 8 s (bands at 93 k-points) to 17 s (bands at 320 k-points) on 16 vCPUs (AMD EPYC), summing to 53 s.", "BoltzTraP2, band interpolation and Boltzmann transport, 3 runs (10 atoms, 6 bands): from 5 s (42 irreducible k-points) to 5 s (234 irreducible k-points) on 4 vCPUs (AMD EPYC), summing to 15 s.", "Together these used 16 vCPU-minutes."]}}